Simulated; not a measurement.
{"formula": "Ag4(SO4)Te", "space_group": "P2_13", "property": "surface energy and band edges", "of": {"face": "(1 0 0)", "termination": "AgO, with Ag at 0.13 Å beneath it as cut"}, "method": {"name": "r²SCAN on a slab", "program": "dft"}, "notes": ["The cut parts a slightly buckled plane of atoms, and a face that ends in the whole plane can have very different values.", "The cut breaks 7.9 Ag–O (2.39 to 2.44 Å) and 5.2 Ag–Te (2.78 to 2.83 Å) bonds per nm², besides 7.9 Ag–Ag (2.81 Å) and 5.2 Ag–O (2.93 Å) contacts, for the two new faces together.", "The slab is bare and stoichiometric. A learned potential (PET-OMat) chose its cut and starting positions, from which r²SCAN relaxed it, with its middle held.", "The values leave out spin–orbit coupling.", "The remaining notes are on the crystal's structure and ground state.", "A crystal with this formula and space group has been made, but this one began from another, predicted structure, and needn't have the same arrangement of atoms.", "r²SCAN puts Cu's and Ag's filled d levels too high, so such a compound's gap is typically 0.8 to 1.5 eV too narrow, and can close."], "caution": "Some of these results are doubtful; see the notes after them.", "values": {"surface_energy_J_per_m2": null, "ionisation_energy_eV": null, "electron_affinity_eV": null}, "structure": {"cell": {"a": 8.741}, "sites": [["Ag", "4a", 0.2593, 0.2593, 0.2593], ["Ag", "12b", 0.0418, 0.6524, 0.2756], ["Te", "4a", 0.5709, 0.5709, 0.5709], ["S", "4a", 0.8763, 0.8763, 0.8763], ["O", "4a", 0.9731, 0.9731, 0.9731], ["O", "12b", 0.0299, 0.2627, 0.7106]], "relaxed_in": "r²SCAN", "starting_structure": "a calculated one from the Open Quantum Materials Database", "slab": {"atoms": 120, "thickness_A": 26.2, "surface_cell": {"a": 8.74, "b": 8.74, "gamma": 90.0}}}, "ground_state": {"method": "r²SCAN", "program": "dft", "energy_above_hull_meV_per_atom": 0, "magnetic_order": "none"}, "notes_on_the_results": {"notes": ["More than 3.5 Å below the face, neighbouring atoms move 0.5 Å against each other as the slab relaxes, so it may no longer be a piece of this crystal. So its figures are unreliable, and none is given as a value."], "on_the_method": {"known_error": "None applies, since it gives no value."}}, "run_times": {"this_property": ["The learned potential PET-OMat, first guess at the structure, which DFT may not use (40 atoms): 18 s on 4 vCPUs (AMD EPYC).", "The learned potential PET-OMat, screening and relaxations of candidate slabs, 4 runs: from 3.3 min (at most 128 atoms, 1 face) to 7.7 min (at most 128 atoms, 6 faces) on 16 vCPUs, summing to 21 min.", "r²SCAN relaxation in a fixed cell, 9 runs (4 k-points, cell with vacuum): from 42 s (80 atoms, 8 steps) to 2.7 min (120 atoms, 8 steps) on 16 vCPUs, summing to 15 min.", "r²SCAN single point, 15 runs: from 18 s (80 atoms, 4 k-points, cell with vacuum) to 15 min (160 atoms, 25 k-points, cell with vacuum) on 16 vCPUs, summing to 35 min.", "r²SCAN single point, 3 runs (40 atoms): from 14 s (3×3×3 k-mesh) to 29 s (20 k-points) on 4 vCPUs (AMD EPYC), summing to 69 s.", "r²SCAN single point with band energies, 4 runs (cell with vacuum): from 3.1 min to 6.8 min (both of those: 120 atoms, 9 k-points, bands at 16 k-points) on 16 vCPUs, summing to 21 min.", "r²SCAN single point with band energies (40 atoms, 3×3×3 k-mesh, bands at 1 k-point): 13 s on 4 vCPUs (AMD EPYC).", "HSE06 single point with band energies (40 atoms, 3×3×3 k-mesh, bands at 1 k-point): 34 s on 32 vCPUs (AMD EPYC).", "HSE06 single point (80 atoms, 4 k-points, cell with vacuum): 1.9 min on 16 vCPUs (AMD EPYC).", "Together these used 26 vCPU-hours.", "These runs were for 6 cuts of its faces together."]}}